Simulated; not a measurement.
{"formula": "Bi2OSe2", "space_group": "Cmc2_1", "property": "phonon spectrum", "method": {"name": "harmonic phonons by finite displacements in r²SCAN+rVV10", "program": "The DFT code for the forces and phonopy 4.13 for the interpolation, with our own scripts for the force constants and sums", "known_error": "In our tests of r²SCAN on insulators without moments, the highest optical frequency at Γ, without any longitudinal shift, was typically 1.3% from the measured one (91 crystals) and the entropy at 298 K 1.2% (62), with nine in ten within about 6 and 4%, but one soft polar mode was 30% too low."}, "notes": ["The force constants are from frozen waves at 6 distinct wavevectors, on a superlattice that is at least 7 Å across.", "The LO–TO splitting is from Born charges and ε∞ found by perturbation theory with r²SCAN.", "The optical frequencies at Γ are without the shift of the longitudinal modes.", "The sums over the modes are given whether or not the crystal survives to each temperature, and leave out anharmonicity and thermal expansion.", "An instability between the calculated wavevectors could be missed, as could a weak one to a uniform strain.", "The Debye temperature is that of a Debye spectrum with the same mean frequency, and can lie far from the usual one, which rests on the sound waves.", "The dispersion's lines are in the reciprocal axes of the conventional cell, and run from Γ up to the wave that doubles the primitive cell. A point with * is interpolated, which is least sure for the lowest branches, and can make a real mode imaginary. At ζ = 0 the longitudinal modes have their shift for that direction. On a superlattice under 10 Å across, a low mode with * can be off by half or more, as one was in our test of HfVGe. Here the interpolation may well make the lowest modes too soft.", "Wavevectors q are in the reciprocal axes of the conventional cell. After ≡ comes the shortest equivalent one.", "The vibrations are calculated without spin–orbit coupling, which can shift them with such heavy atoms.", "The remaining notes are on the crystal's structure and ground state.", "Without spin–orbit coupling, the gap in r²SCAN+rVV10 of a compound of Pb, Bi or Po can be far wider than the real one, as it is in PbTe and Bi₂Te₃.", "With spin–orbit coupling a gap in r²SCAN+rVV10 is usually too narrow, so it needn't be nearer the real one than the gap without."], "caution": "Some of these results are doubtful; see the notes after them.", "values": {"has_imaginary_modes": false, "highest_frequency_cm-1": 483, "optical_frequencies_at_gamma_cm-1": [33, 38, 40, 52, 52, 71, 77, 82, 98, 100, 101, 103, 110, 124, 134, 135, 136, 140, 161, 162, 174, 254, 256, 289, 305, 441, 464], "highest_longitudinal_frequency_at_gamma_cm-1": 483, "frequencies_at_zone_boundary_cm-1": {"q = (1, 0, 1/2) ≡ (0, 1, 1/2)": [23, 23, 32, 32, 47, 47, 54, 54, 62, 62, 90, 90, 93, 93, 114, 114, 129, 129, 135, 135, 160, 160, 174, 174, 257, 257, 296, 296, 459, 459], "q = (0, 0, 1/2)": [29, 29, 31, 31, 44, 44, 50, 50, 68, 68, 90, 90, 92, 92, 119, 119, 129, 129, 135, 135, 167, 167, 173, 173, 259, 259, 297, 297, 476, 476], "q = (1, 0, 0) ≡ (0, 1, 0)": [30, 31, 31, 35, 40, 43, 54, 56, 56, 66, 82, 95, 99, 105, 116, 120, 133, 133, 135, 138, 155, 162, 178, 185, 252, 272, 289, 304, 454, 462], "q = (1/2, 1/2, 1/2)": [42, 42, 47, 47, 63, 63, 68, 68, 86, 86, 92, 92, 100, 100, 126, 126, 134, 134, 146, 146, 152, 152, 162, 162, 241, 241, 326, 326, 416, 416], "q = (1/2, 1/2, 0)": [43, 44, 49, 52, 55, 60, 63, 70, 82, 85, 95, 98, 104, 111, 125, 125, 130, 138, 146, 147, 150, 154, 156, 161, 236, 245, 321, 333, 415, 421]}, "dispersion_cm-1": {"(ζ, 0, 0)": {"ζ = 0": [0, 0, 0, 33, 38, 40, 52, 57, 71, 82, 98, 100, 101, 103, 110, 124, 130, 135, 136, 140, 161, 162, 163, 175, 254, 256, 305, 366, 441, 464], "ζ = 1/2*": [42, 46, 50, 51, 56, 62, 62, 69, 80, 86, 92, 101, 104, 111, 120, 129, 134, 135, 147, 147, 149, 154, 155, 161, 236, 245, 321, 333, 415, 421], "ζ = 1": [30, 31, 31, 35, 40, 43, 54, 56, 56, 66, 82, 95, 99, 105, 116, 120, 133, 133, 135, 138, 155, 162, 178, 185, 252, 272, 289, 304, 454, 462]}, "(0, ζ, 0)": {"ζ = 0": [0, 0, 0, 33, 38, 46, 52, 52, 75, 77, 82, 98, 100, 101, 103, 124, 134, 135, 136, 140, 154, 161, 174, 187, 254, 271, 289, 305, 441, 477], "ζ = 1/2*": [17, 21, 29, 33, 40, 41, 47, 54, 69, 78, 79, 97, 98, 104, 108, 124, 133, 133, 137, 138, 154, 162, 176, 186, 253, 272, 289, 304, 445, 471], "ζ = 1": [30, 31, 31, 35, 40, 43, 54, 56, 56, 66, 82, 95, 99, 105, 116, 120, 133, 133, 135, 138, 155, 162, 178, 185, 252, 272, 289, 304, 454, 462]}, "(0, 0, ζ)": {"ζ = 0": [0, 0, 0, 33, 38, 40, 52, 52, 71, 77, 88, 98, 100, 101, 103, 110, 134, 135, 136, 137, 158, 162, 175, 176, 256, 261, 289, 305, 464, 483], "ζ = 1/4*": [18, 18, 27, 33, 38, 41, 51, 51, 72, 76, 81, 95, 97, 98, 110, 118, 130, 134, 135, 136, 161, 166, 172, 175, 257, 261, 291, 302, 468, 481], "ζ = 1/2": [29, 29, 31, 31, 44, 44, 50, 50, 68, 68, 90, 90, 92, 92, 119, 119, 129, 129, 135, 135, 167, 167, 173, 173, 259, 259, 297, 297, 476, 476]}}, "density_of_states": {"bin_width_cm-1": 25, "percent_of_modes": [2, 13, 13, 12, 12, 16, 11, 1, 0, 4, 3, 1, 4, 2, 0, 0, 2, 3, 2, 0]}, "mean_frequency_cm-1": 146, "mean_frequency_by_element_cm-1": {"Bi": 81, "O": 323, "Se": 123}, "debye_temperature_of_the_mean_frequency_K": 280, "widest_gap_cm-1": 49, "branch_groups": [{"branches": 24, "range_cm-1": [0, 187], "kinetic_energy_percent": {"Bi": 49, "Se": 49}}, {"branches": 2, "range_cm-1": [236, 272], "kinetic_energy_percent": {"O": 91}}, {"branches": 2, "range_cm-1": [289, 366], "kinetic_energy_percent": {"O": 94}}, {"branches": 2, "range_cm-1": [414, 483], "kinetic_energy_percent": {"O": 96}}], "zero_point_energy_meV_per_atom": 27.2, "vibrational_free_energy_meV_per_atom": {"50 K": 26, "100 K": 19, "200 K": -7, "298 K": -44, "600 K": -200, "1000 K": -468}, "vibrational_entropy_J_per_K_mol_atoms": {"50 K": 7.6, "100 K": 17.6, "200 K": 31.5, "298 K": 40.7, "600 K": 57.6, "1000 K": 70.2}, "isochoric_heat_capacity_J_per_K_mol_atoms": {"50 K": 11.0, "100 K": 17.7, "200 K": 22.1, "298 K": 23.5, "600 K": 24.6, "1000 K": 24.8}, "isochoric_specific_heat_at_298_K_J_per_g_K": 0.199, "mean_on_site_force_constant_N_per_m": {"Bi": 111, "O": 107, "Se": 79}, "rms_displacement_along_one_axis_at_298_K_Å": null, "rms_displacement_along_one_axis_at_0_K_Å": null, "rms_displacement_by_axis_at_298_K_Å": null}, "structure": {"cell": {"a": 3.993, "b": 15.716, "c": 7.801}, "sites": [["Bi", "4a", 0, 0.0568, 0], ["Bi", "4a", 0, 0.3316, 0.1551], ["O", "4a", 0, 0.1012, 0.7345], ["Se", "4a", 0, 0.2946, 0.5158], ["Se", "4a", 0, 0.4493, 0.8673]], "relaxed_in": "r²SCAN+rVV10", "starting_structure": "a calculated one from the Alexandria database"}, "ground_state": {"method": "r²SCAN+rVV10", "program": "dft", "energy_above_hull_meV_per_atom": 70, "magnetic_order": "none"}, "notes_on_the_results": {"notes": ["No mode is imaginary at the wavevectors that were calculated. Between them the interpolation dips to 3i cm⁻¹ in a few modes, which is probably its own error.", "The zone's boundary is listed only where a wave doubles the cell. The softest mode there has 71% of its kinetic energy on Bi and 27% on Se.", "The displacements are unsettled and may be far off, and the sums at 50 to 200 K are less sure than the rest, since they rest on the longest waves, which the interpolation makes too soft.", "The remaining notes are on the crystal's structure and ground state.", "Another structure of this formula, one from the Materials Project in space group P4/nmm, lies 37 meV per atom below the crystal."]}, "run_times": {"this_property": ["r²SCAN+rVV10 single point, 81 runs: from 11 s (10 atoms, 112 k-points) to 36 s (20 atoms, 56 k-points) on 16 vCPUs, summing to 33 min.", "r²SCAN DFPT permittivity and Born charges with their ground state (10 atoms, 120 k-points, 300-point k-mesh for the density and further k-points of its own for the field's response): 99 s on 16 vCPUs (AMD EPYC).", "phonopy, phonon spectrum and thermal properties from given force constants (10 atoms): 2 s on 4 vCPUs (Intel Xeon).", "phonopy, phonon density of states from given force constants (10 atoms): 2 s on 4 vCPUs (Intel Xeon).", "phonopy, phonon dispersion from given force constants (10 atoms): 2 s on 4 vCPUs (Intel Xeon).", "Together these used 9.3 vCPU-hours."]}}